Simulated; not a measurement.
{"property": "core-level binding energies and their shifts (XPS)", "surface": "α-cristobalite SiO₂(101) with 2.4 OSiMe₃ and 2.4 OH per nm²", "species": "BuPO3H2 (butylphosphonic acid), adsorbed whole. No atom of it is within bonding distance of the surface. It donates 2 hydrogen bonds and accepts 1 hydrogen bond.", "structure_from": "r²SCAN+rVV10 in our DFT code relaxed it, after a search with a learned potential. It's the lowest structure found in which the adsorbate stays whole, and its reactions, which may lead lower, weren't searched for. In that functional it lies at -1.28 eV from the clean slab and the free adsorbate.", "series": ["Core levels after adsorption of butyl compounds, BuX, on α-cristobalite SiO₂(101) with 2.4 OSiMe₃ and 2.4 OH per nm², changing the head group X", "Core levels after adsorption of BuPO3H2 on the metals, nitrides and oxides that meet in selective deposition, changing the surface"], "slab": "The slab was cut from the bulk crystal, with two sheets of tetrahedra. Its lowest layers are held at the bulk's places, and their cut bonds are capped with H. Its top was annealed with the learned potential PET-MAD-S 1.6, and r²SCAN+rVV10 then chose among several forms. SiMe₃ took the place of H in half of the silanols. Here its cell has 67 O, 36 Si, 59 H, 16 C and P in all, on 1.63 nm², which makes 0.61 of the added species per nm². The groups are crowded, and this is one of several ways to place them.", "definition": "A binding energy is the energy that takes one electron out of that atom's core shell, with the other electrons relaxed and the nuclei held, as in the main line of an X-ray photoelectron spectrum (XPS). It counts from the clean face's vacuum level, with the substrate's own lines held where they are on the clean face, as spectra are aligned in practice. A measured spectrum counts from the sample's Fermi level, and so lies several eV lower, so it's the distances between the lines here, the substrate's included, that compare with one. A shift is this line less the other, so that a positive one is a higher binding energy. Its initial-state part is the change in the depth of the shell's Kohn–Sham level without a hole, and its final-state part is the rest, which is negative where the hole is better screened. Satellites, multiplets and vibrations are left out.", "method": "Plane-wave PAW DFT in VASP 6.6.1, in r²SCAN, HSE06 and PBEsol, all on that one structure, with a cutoff of 450 eV, real-space projectors, Gaussian smearing of 0.05 eV, the Γ point, and the Coulomb kernel cut off across the vacuum. The PAW files are O, Si_GW, H, C and P_GW. Each energy is the difference of two self-consistent total energies, with and without the hole (ΔSCF). The hole is spherical and has no spin, and the rest of the core is frozen. The runs have no spin. The electron leaves the slab. Our own classical correction turns the thin slab, with a hole in every cell, into a thick solid with one hole. It treats the hole as a charge in a layered dielectric (after Komsa and Pasquarello, Phys. Rev. Lett. 110, 095505, 2013), whose permittivity is the slab's own answer to a field in r²SCAN. With a hole the bands' fillings are held, with few or no empty bands, so VASP's warnings of too few bands and of their order are expected. The energy is minimised until a step gains under 3 meV, or for at most 16 steps (twice, if those still gain over 30), in PBEsol from the ground state's orbitals, and then in each other functional from the last one's. That aims at the state which grows out of the ground state, though where the hole pulls an empty level down, electrons can drift into it. Charges are Bader's, from critic2, and count the hole's own. They're only a rough guide to a shift, since a hole makes its atom's basin swell, and the border between two atoms of one element moves easily. So a species' gain of Bader electrons overstates what the hole draws from the slab, most of all where its atom is bonded to the surface. A bond here is a distance within about 0.4 Å of the sum of two covalent radii.", "scale": "The calculation gives only differences, so each functional is made to match one measured line of each element, which no shift depends on: P 2p3/2 at 137.04 eV in PH3 gas (our estimate from the 136.87 eV of Perry et al., 1974, on a later calibration); O 1s at 539.9 eV in H2O gas (as given by Ozaki et al., 2016); C 1s at 290.84 eV in CH4 gas (as given by Wang and Chong, 2025); Si 2p3/2 at 107.1 eV in SiH4 gas (our estimate from the 107.3 eV that Ozaki et al., 2016 give for Si 2p, which we take for the doublet's centre).", "known_errors": "Our lab check was on OH, water and small molecules on oxides, half of them on TiO₂. r²SCAN missed 14 measured shifts between two lines of one element in one sample by 0.30 eV on average, or 11% of their mean size (HSE06 by 0.31 eV and PBEsol by 0.29 eV), and by 1.1 at most, and had the right sign in 14 of the 14 of 0.2 eV or more. It missed 4 distances between lines of unlike elements by 0.34 eV on average, or 0.16% (HSE06 by 0.26 eV and PBEsol by 0.53 eV), and by 0.5 at most. That met our own marks. It had no case like this one, with such a species on this sort of substrate, so these values' errors may be larger. On the molecules by which we chose the PAW files, r²SCAN's shifts differed on average from those of all-electron PySCF, whose whole core relaxes, by 0.25 eV for P (7%; 6 molecules; 0.10 eV in the final-state part alone), 0.03 eV for O (2%; 8 molecules; 0.05 eV in the final-state part alone), 0.05 eV for C (1%; 10 molecules; 0.03 eV in the final-state part alone) and 0.18 eV for Si (7%; 6 molecules; 0.11 eV in the final-state part alone). In tests on a few insulators and semiconductors, a line moved by 0.03 eV on average and 0.16 at most with the holes twice as far apart, at the same coverage (21 holes, in PBEsol); by 0.03 eV on average and 0.10 at most with a thicker slab (9 holes, in PBEsol); by 0.01 eV on average and 0.08 at most with a finer k-mesh (15 holes, in PBEsol); by 0.03 eV on average and 0.13 at most with a cutoff of 600 eV and exact projectors (9 holes, in r²SCAN). Between our thin slabs of one compound, the distance of the substrate's own lines from each other varies by up to about 0.4 eV (0.7 in SrTiO₃). No shift of a surface species from a free molecule was checked against measurements, and such a one also has the error of the face's vacuum level. The lines are for this coverage, and include the field of the species in the other cells. In three PBEsol tests outside metals, a quarter of the coverage moved a line by 0.14 to 0.37 eV, or 14 to 27% of the species' change to the vacuum level. A line also depends on its structure: bonds 0.02 Å shorter moved one molecule's Hf 4f by 0.22 eV.", "substrate": {"about": "Its own lines are of a hole on one atom near the clean slab's middle, which is only 7 Å under its outermost atoms, moved by their initial-state shifts to the mean of that element's atoms there.", "binding_energy_eV": {"Si 2p3/2": {"r²SCAN": 107.84, "HSE06": 107.87, "PBEsol": 107.58}, "O 1s": {"r²SCAN": 537.27, "HSE06": 537.23, "PBEsol": 537.22}}, "electronic_permittivity_in_the_slab's_middle_in_r²SCAN": 2.2, "change_of_the_vacuum_level_from_the_clean_face's_in_r²SCAN_eV": -0.14}, "lines": [{"line": "P 2p3/2", "atom": "P1", "which_is": "P in BuPO3H2 (which has no bond to the surface), bonded to 3 O and C", "atoms_like_it_with_itself": 1, "bond_lengths_ang": {"O": [1.49, 1.58, 1.58], "C": [1.79]}, "height_over_the_clean_face's_outermost_heavy_atom_ang": -0.9, "binding_energy_eV": {"r²SCAN": 138.24, "HSE06": 138.34, "PBEsol": 137.95}, "shifts": [{"from": "free BuPO3H2's P bonded to 3 O and C", "eV": {"r²SCAN": -1.01, "HSE06": -1.03, "PBEsol": -1.07}, "initial-state_part_in_r²SCAN_eV": -0.05, "final-state_part_in_r²SCAN_eV": -0.96}], "in_r²SCAN": {"bader_charge_without_and_with_the_hole_e": [3.5, 2.79], "species'_gain_of_bader_electrons_with_the_hole": 0.11, "correction_for_the_hole's_images_already_included_eV": 2.25}}, {"line": "O 1s", "atom": "O2", "which_is": "O in BuPO3H2 (which has no bond to the surface), bonded to P", "atoms_like_it_with_itself": 1, "bond_lengths_ang": {"P": [1.49]}, "hydrogen_bonds": ["accepted from O, 1.60 Å from the H"], "height_over_the_clean_face's_outermost_heavy_atom_ang": -1.9, "binding_energy_eV": {"r²SCAN": 535.84, "HSE06": 535.79, "PBEsol": 535.88}, "shifts": [{"from": "the substrate's own line", "eV": {"r²SCAN": -1.43, "HSE06": -1.44, "PBEsol": -1.34}, "initial-state_part_in_r²SCAN_eV": -1.13, "final-state_part_in_r²SCAN_eV": -0.3}, {"from": "free BuPO3H2's O bonded to P", "eV": {"r²SCAN": -0.88, "HSE06": -0.92, "PBEsol": -0.94}, "initial-state_part_in_r²SCAN_eV": 0.18, "final-state_part_in_r²SCAN_eV": -1.06}], "in_r²SCAN": {"bader_charge_without_and_with_the_hole_e": [-1.49, -0.83], "species'_gain_of_bader_electrons_with_the_hole": 0.11, "correction_for_the_hole's_images_already_included_eV": 2.21}}, {"line": "C 1s", "atom": "C3", "which_is": "C in BuPO3H2 (which has no bond to the surface), bonded to 2 H, C and P", "atoms_like_it_with_itself": 1, "bond_lengths_ang": {"H": [1.09, 1.09], "C": [1.53], "P": [1.79]}, "height_over_the_clean_face's_outermost_heavy_atom_ang": 0.8, "binding_energy_eV": {"r²SCAN": 289.96, "HSE06": 290.02, "PBEsol": 289.98}, "shifts": [{"from": "free BuPO3H2's C bonded to 2 H, C and P", "eV": {"r²SCAN": -0.89, "HSE06": -0.89, "PBEsol": -0.94}, "initial-state_part_in_r²SCAN_eV": -0.13, "final-state_part_in_r²SCAN_eV": -0.76}], "in_r²SCAN": {"bader_charge_without_and_with_the_hole_e": [-0.58, -1.42], "species'_gain_of_bader_electrons_with_the_hole": 0.08, "correction_for_the_hole's_images_already_included_eV": 2.35}}, {"line": "O 1s", "atom": "O4", "which_is": "O in BuPO3H2 (which has no bond to the surface), bonded to H and P", "atoms_like_it_with_itself": 2, "bond_lengths_ang": {"H": [0.99], "P": [1.58]}, "hydrogen_bonds": ["donated to O, 1.71 Å from the H"], "height_over_the_clean_face's_outermost_heavy_atom_ang": -1.0, "binding_energy_eV": {"r²SCAN": 537.79, "HSE06": 537.79, "PBEsol": 537.72}, "shifts": [{"from": "the substrate's own line", "eV": {"r²SCAN": 0.52, "HSE06": 0.56, "PBEsol": 0.49}, "initial-state_part_in_r²SCAN_eV": 0.31, "final-state_part_in_r²SCAN_eV": 0.21}, {"from": "free BuPO3H2's O bonded to H and P", "eV": {"r²SCAN": -1.69, "HSE06": -1.68, "PBEsol": -1.73}, "initial-state_part_in_r²SCAN_eV": -0.56, "final-state_part_in_r²SCAN_eV": -1.13}], "in_r²SCAN": {"bader_charge_without_and_with_the_hole_e": [-1.49, -0.87], "species'_gain_of_bader_electrons_with_the_hole": 0.12, "range_of_the_like_atoms'_initial-state_shifts_from_this_one_eV": [0.0, 0.07], "correction_for_the_hole's_images_already_included_eV": 2.22}}, {"line": "C 1s", "atom": "C5", "which_is": "C in BuPO3H2 (which has no bond to the surface), bonded to 2 H and 2 C", "atoms_like_it_with_itself": 2, "bond_lengths_ang": {"H": [1.1, 1.1], "C": [1.52, 1.52]}, "height_over_the_clean_face's_outermost_heavy_atom_ang": 2.4, "binding_energy_eV": {"r²SCAN": 290.1, "HSE06": 290.14, "PBEsol": 290.11}, "shifts": [{"from": "free BuPO3H2's C bonded to 2 H and 2 C (the mean of 2 such atoms, at 290.74 eV in r²SCAN, which lie from 290.71 to 290.77)", "eV": {"r²SCAN": -0.64, "HSE06": -0.64, "PBEsol": -0.68}, "initial-state_part_in_r²SCAN_eV": -0.06, "final-state_part_in_r²SCAN_eV": -0.58}], "in_r²SCAN": {"bader_charge_without_and_with_the_hole_e": [0.03, -1.07], "species'_gain_of_bader_electrons_with_the_hole": 0.05, "range_of_the_like_atoms'_initial-state_shifts_from_this_one_eV": [0.0, 0.11], "correction_for_the_hole's_images_already_included_eV": 2.52}}, {"line": "C 1s", "atom": "C6", "which_is": "C in BuPO3H2 (which has no bond to the surface), bonded to 3 H and C", "atoms_like_it_with_itself": 1, "bond_lengths_ang": {"H": [1.09, 1.09, 1.09], "C": [1.52]}, "height_over_the_clean_face's_outermost_heavy_atom_ang": 2.6, "binding_energy_eV": {"r²SCAN": 290.07, "HSE06": 290.1, "PBEsol": 290.05}, "shifts": [{"from": "free BuPO3H2's C bonded to 3 H and C", "eV": {"r²SCAN": -0.55, "HSE06": -0.54, "PBEsol": -0.6}, "initial-state_part_in_r²SCAN_eV": 0.06, "final-state_part_in_r²SCAN_eV": -0.61}], "in_r²SCAN": {"bader_charge_without_and_with_the_hole_e": [0.07, -1.09], "species'_gain_of_bader_electrons_with_the_hole": 0.05, "correction_for_the_hole's_images_already_included_eV": 2.55}}], "agreement_of_the_functionals": {"shifts_whose_sign_they_agree_on": 8, "shifts_whose_sign_they_disagree_on": 0, "their_mean_span": "0.06 eV, or 6% of the shifts' mean size"}, "clean_face's_top_atoms'_binding_energies_in_r²SCAN_eV": ["C bonded to 3 H and Si, 0.0 Å deep: 289.00", "O bonded to H and Si, 3.3 Å deep: 537.76", "O bonded to 2 Si, 2.7 Å deep: 536.72", "C bonded to 3 H and Si, 0.8 Å deep: 288.84", "C bonded to 3 H and Si, 1.9 Å deep: 288.60"], "structure": {"about": "In Å, with z along the outward normal. The atoms with lines are numbered, and the rest of the species and the slab's nearest atoms follow.", "cell_ang": [[12.857, 0.0, 0.0], [-2.052, 12.692, 0.0], [0.0, 0.0, 25.0]], "atoms": ["P1 0.00 0.00 0.00", "O2 0.23 -1.02 -1.06", "C3 0.00 -0.65 1.66", "O4 -1.40 0.73 -0.10", "C5 1.12 -2.29 3.26", "C6 2.35 -3.15 3.50", "C 1.20 -1.56 1.92", "O 1.11 1.12 0.07", "H 2.48 -3.89 2.71", "H 3.26 -2.54 3.53", "H 2.28 -3.69 4.45", "H 1.01 -1.56 4.07", "H 0.22 -2.91 3.27", "H 2.12 -0.96 1.89", "H 1.28 -2.29 1.11", "H -0.94 -1.21 1.78", "H -0.04 0.19 2.36", "H -1.52 1.14 -0.99", "H 1.51 1.46 -0.76", "H 1.57 -1.24 -1.90", "O -1.32 1.89 -2.51", "O 2.51 2.62 -1.77", "H 3.49 0.05 0.49", "H -1.85 -3.23 1.50", "H -1.49 2.84 -2.46", "H 3.62 0.36 -1.24", "H -0.84 -3.10 0.05", "H 1.23 -5.10 0.84", "O 2.39 -1.34 -2.45", "H 1.91 3.26 1.33", "H -1.03 3.30 0.44", "H 3.82 -2.85 0.51", "H -2.68 -1.34 -1.42", "H 3.33 2.22 1.35", "H -3.50 -1.14 0.12", "C -1.65 -3.66 0.51", "Si 3.35 3.66 -0.69", "H 0.45 4.10 -0.08", "C 2.97 3.21 1.07", "C 4.19 0.20 -0.33", "Si -1.37 1.18 -4.00", "O -0.56 -0.20 -3.92", "H 0.83 -4.68 -0.82"]}, "run_times": ["the ground state of a slab in VASP, in PBEsol and then r²SCAN and then HSE06, with its answer to a field (179 atoms): 1,377 s on 16 vCPUs (Intel Xeon).", "a core hole of a slab in VASP, in PBEsol and then r²SCAN and then HSE06, 6 runs (179 atoms): 1,137 to 1,463 s each on 16 vCPUs (AMD EPYC, Intel Xeon)."]}